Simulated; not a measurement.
{"formula": "La6Ge2Bi", "space_group": "Immm", "property": "orbital make-up of the electronic states", "method": {"name": "r²SCAN, with Löwdin's projections of the states", "program": "our DFT code", "known_error": "In our tests on 61 crystals, our DFT code and VASP agreed within 0.05 eV on a centre and 1 point on a share nine times in ten, but another choice of orbitals often changes a share by 10 to 60% of itself, and typically moves a centre by 0.1 eV, or by 0.3 for an early metal's d and 0.7 for a metal's p."}, "notes": ["Our DFT code projects the states on free atoms' orbitals, made orthogonal by Löwdin's method, and our own script averages over energy, so counts and shares are approximate.", "A shell's centre is the mean energy of the middle 80% of its filled states, over all its element's atoms, and its marks are the means around their 10% and 90% points. Its count includes its share of the bonds, so a formally empty shell has one too.", "Energies are from the Fermi level, and states are counted down to −12 eV, or −17 for La 5d, Ge 4s, Ge 4p, Bi 6s and Bi 6p. A shell may have gaps between its marks, so its centre is a mean and needn't be a level. Weight in a distant band can pull a mark far out, and the centre too.", "Densities of states are of both spins, and are converged to about 5%, except beside narrow peaks and in dips. Those at the Fermi level are averaged over about 0.1 eV, so beside a steep edge they take in its tail.", "The rest of the states lies in shells that aren't named, such as most elements' outer s, or in no orbital, as between the atoms. Most metals' empty p shells aren't projected on, so their neighbours' counts and shares take in part of that weight.", "The d shell of La is wide enough to take in part of the neighbours' states, so its weight in the filled states and at the Fermi level can be too high.", "The f shell of La is empty in the free atom, so its count is mixed in from other states, and its weight in the filled states and at the Fermi level depends much on the projection.", "These states are calculated without spin–orbit coupling, which would split Bi 6p."], "caution": "The crystal's structure or ground state is in some doubt; see the notes after the results.", "values": {"filled_shells": {"La 5d": {"electrons_per_atom": 2.2, "centre_eV": -1.39, "lower_mark_eV": -4.5, "upper_mark_eV": -0.2}, "La 4f": {"electrons_per_atom": 0.1, "centre_eV": -1.21, "lower_mark_eV": -3.4, "upper_mark_eV": -0.2}, "Ge 4s": {"electrons_per_atom": 1.3, "centre_eV": -8.16, "lower_mark_eV": -9.4, "upper_mark_eV": -6.4}, "Ge 4p": {"electrons_per_atom": 2.8, "centre_eV": -2.11, "lower_mark_eV": -4.0, "upper_mark_eV": -1.1}, "Bi 6s": {"electrons_per_atom": 1.6, "centre_eV": -10.97, "lower_mark_eV": -11.1, "upper_mark_eV": -10.7}, "Bi 6p": {"electrons_per_atom": 3.6, "centre_eV": -2.6, "lower_mark_eV": -3.3, "upper_mark_eV": -1.6}}, "states_at_the_fermi_level_per_eV_per_atom": 0.72, "mean_states_per_eV_per_atom_in_ranges_from_the_fermi_level": {"−1.5 to 0 eV": 0.83, "−0.3 to 0 eV": 0.83, "0 to 0.3 eV": 0.84, "0 to 1.5 eV": 1.31}, "shares_at_the_fermi_level_percent": {"La 5d": 78, "La 4f": 7, "Ge 4p": 5, "Bi 6p": 1, "the rest": 8}, "states_at_the_fermi_level_per_eV_per_atom_of_its_element": {"La 5d": 0.84, "La 4f": 0.08, "Ge 4s": 0.016, "Ge 4p": 0.15, "Bi 6s": 0.007, "Bi 6p": 0.09}}, "structure": {"cell": {"a": 9.89, "b": 10.329, "c": 11.237}, "sites": [["La", "8l", 0, 0.2924, 0.2392], ["La", "8m", 0.2088, 0, 0.1818], ["La", "8n", 0.281, 0.3057, 0], ["Ge", "4g", 0, 0.1247, 0], ["Ge", "4i", 0, 0, 0.3852], ["Bi", "2b", 0, 0.5, 0.5], ["Bi", "2d", 0.5, 0, 0.5]], "relaxed_in": "r²SCAN", "starting_structure": "a calculated one from the Alexandria database"}, "ground_state": {"method": "r²SCAN", "program": "our DFT code", "energy_above_hull_meV_per_atom": 94, "magnetic_order": "ferromagnetic", "kind_of_order_is_decided_in_this_method": false}, "notes_on_the_results": {"notes": ["Within 1.5 eV of the Fermi level the density of states, per eV and atom and averaged over about 0.1 eV, is highest (2.53) at the upper end of that range. Within 1.5 eV of the Fermi level it is lowest (0.51) at −0.95 eV.", "The remaining notes are on the crystal's structure and ground state.", "The magnetic order is undecided, since the lowest states are too close to rank with confidence. DFT often gives a metal weak moments that the real one lacks, so this one's may not be real."]}, "run_times": {"this_property": ["Our DFT code, r²SCAN single point with density of states, 2 runs (18 atoms, 5×5×5 k-mesh, 9×9×9 k-mesh for the density of states, spin-polarised): 6.3 to 9.6 min each on 16 vCPUs (Intel Xeon)."]}}